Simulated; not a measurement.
{"formula": "LiTl2CrF6", "space_group": "Fm-3m", "property": "band gap", "method": {"name": "HSE06, without phonons or spin–orbit coupling, but for the values that name the coupling", "program": "dft", "known_error": "In our tests on 44 magnetic insulators of 3d metals, HSE06 missed the measured gap, mostly an edge of absorption, by 0.7 eV on average, and was usually too wide."}, "notes": ["Excitations within a partly filled d shell can absorb light far below this gap.", "That is with the moments along c, and is only an estimate, since a magnet's band edges may be other states in the two methods.", "The remaining notes are on the crystal's structure and ground state.", "r²SCAN+U can choose the wrong magnetic order, or give one to a crystal that really has none."], "caution": "The crystal's structure or ground state is in some doubt; see the notes after the results.", "structure": {"cell": {"a": 8.214}, "sites": [["Li", "4a", 0, 0, 0], ["Tl", "8c", 0.25, 0.25, 0.25], ["Cr", "4b", 0.5, 0.5, 0.5], ["F", "24e", 0.2646, 0, 0]], "relaxed_in": "r²SCAN+U (U = 1 eV on Cr)", "starting_structure": "a calculated one from the Open Quantum Materials Database"}, "values": {"band_gap_eV": 4.48, "gap_type": "direct", "valence_top_at": "X", "conduction_bottom_at": "X", "least_direct_gap_eV": 4.48, "band_gap_with_spin_orbit_eV": 4.44, "sizes_of_the_largest_moments_within_atomic_spheres_μB": {"Cr": 2.45}}, "ground_state": {"method": "r²SCAN+U", "program": "dft", "energy_above_hull_meV_per_atom": 0, "band_gap_eV": 3.37, "band_gap_with_spin_orbit_eV": 3.33, "magnetic_order": "ferromagnetic", "kind_of_order_is_decided_in_this_method": false}, "notes_on_the_results": {"notes": ["Both edges belong to the majority spin.", "The gap with spin–orbit coupling is HSE06's, less the 0.04 eV that the coupling takes from the gap in r²SCAN+U on this structure.", "The remaining notes are on the crystal's structure and ground state.", "The magnetic order is undecided, since the lowest states are too close to rank with confidence.", "The gap depends on the order: in r²SCAN+U and on the same k-points, another state, with opposed spins and no net moment, has a gap that is 0.21 eV wider."]}, "run_times": {"this_property": ["HSE06 single point (10 atoms, 4×4×4 k-mesh, spin-polarised): 19 s on 16 vCPUs (Intel Xeon)."]}}